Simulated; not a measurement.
{"formula": "SrYGaS4", "space_group": "P2_1/m", "property": "spin–orbit splittings at the band edges", "method": {"name": "r²SCAN with spin–orbit coupling", "program": "dft", "known_error": "In our tests on 11 semiconductors with no atom heavier than tellurium, r²SCAN's split-off energies were typically 5% under the measured ones (in Carrier and Wei, arXiv:cond-mat/0403409), while its gaps are usually too narrow, and its spin splittings have had only one test against measurement (Sakano et al., arXiv:1205.3005)."}, "notes": ["The bands, and so the gap, were made self-consistent with spin–orbit coupling, with no atom moved.", "The crystal has an inversion, which with time reversal keeps every level twofold, so no band's spins are split.", "Coordinates of k are in the reciprocal axes of the conventional cell.", "The remaining notes are on the crystal's structure and ground state.", "The gap in r²SCAN is typically 20 to 30% too narrow, by our tests."], "structure": {"cell": {"a": 6.512, "b": 6.663, "c": 8.017, "beta": 107.15}, "sites": [["Sr", "2e", 0.2478, 0.25, 0.0599], ["Y", "2e", 0.2223, 0.25, 0.5546], ["Ga", "2e", 0.7606, 0.25, 0.6803], ["S", "2e", 0.5489, 0.25, 0.4052], ["S", "2e", 0.5599, 0.25, 0.8629], ["S", "4f", 0.0019, 0.5051, 0.7292]], "relaxed_in": "r²SCAN", "starting_structure": "a calculated one from the Alexandria database"}, "values": {"r²SCAN_gap_without_the_coupling_eV": 2.06, "r²SCAN_gap_with_the_coupling_eV": 2.06, "valence_top_at": "Γ", "conduction_bottom_at": "zone-boundary point k = (0.5, 0, 0)", "valence_spin_splitting_meV": 0, "valence_spin_splitting_coefficient_α_eV_Å": 0, "conduction_spin_splitting_meV": 0, "conduction_spin_splitting_coefficient_α_eV_Å": 0}, "ground_state": {"method": "r²SCAN", "program": "dft", "energy_above_hull_meV_per_atom": 83, "magnetic_order": "none"}, "notes_on_the_results": {"notes": ["Without the coupling, neither edge is a threefold level that lies clear of the other bands, so no split-off energy is given."]}, "run_times": {"this_property": ["r²SCAN+SOC single point with band energies (14 atoms, 30 k-points, with a search for the band edges over many further k-points): 14 s on 16 vCPUs (AMD EPYC)."]}}